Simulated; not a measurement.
{"conductor": "TiSi2 (C54)", "space_group": "Fddd", "boundary": "(113) twin boundary", "disorientation_deg": 69, "guest": "Si in place of Ti", "series": ["The resistance that guests add to the (113) twin boundary of TiSi2 (C54)", "The resistance that Si adds to conductors' grain boundaries"], "method": "Landauer transmission at zero bias between two semi-infinite perfect crystals, from plane-wave PAW DFT in our DFT code, in r²SCAN, PBEsol and LAK (the meta-GGA of Lebeda, Aschebrock and Kümmel), all on one structure. The junction's potential comes from a slab of 128 atoms, with about 15 Å or more of each crystal, k-points that span 38 Å or more, a Gaussian smearing of 0.1 eV and no search for lower electronic states. Each crystal's potential comes from a bulk run of its own. The plane waves fade out smoothly around 360 eV in r²SCAN, 330 eV in PBEsol and 570 eV in LAK. The conductance per area, G, is averaged over the electrons' energies at 300 K, with the atoms at rest, and is summed over 719 inequivalent k-points in r²SCAN, which the program refined. With G₁ and G₂ the perfect crystals' ballistic conductances, the specific resistance is 1/G − (1/G₁ + 1/G₂)/2, a formula that takes the arriving electrons' directions to be randomised. 1 fΩ m² is 10⁻¹⁵ Ω m². Those sizes and methods are of the cell with 2.79 guests per nm². The clean boundary has the same cutoffs, in its own repeat.", "structure_found_by": "The clean boundary is flat, ordered and at 0 K. 7,218 trials on interatomic potentials, ranked by the learned potential PET-MAD, proposed its forms, at the crystal's own composition. r²SCAN relaxed the best in a periodic bicrystal, whose boundaries are about 14 Å apart, and this is the lowest that ended soundly, or the simplest that ties with it. It was then set between two perfect crystals at r²SCAN's lattice, which were held at the offset of that bicrystal's grains, and r²SCAN relaxed the 20 Å between them again, in a slab with about 7 Å or more of each. At 1.4 guests per nm², a learned potential proposed the guest's sites, r²SCAN relaxed 6 of them, and the lowest sound one was taken. Each denser cell starts from that site in a smaller repeat, with no new search, so it needn't be the lowest form at its coverage, and whether it would form wasn't calculated. Every cell was relaxed as a bicrystal with guests at one of its two boundaries, whose grains could part and slide, and then between perfect crystals as the clean one was. The guests are an ordered array, and not a random one. The dilute guest had no moment over 0.1 μB, so no cell has spin.", "tests": "On 15 ordered grain boundaries in 11 conductors, 25 Å of each crystal in the slab changed the resistance by at most 0.5%. Relaxing a region about 10 Å thicker around each of those boundaries changed its resistance by at most 2%. As a second code, SIESTA with TBtrans repeated 200 of our smaller ordered boundaries in PBEsol, on the same structures and by the same formula. Of those, 95 had a guest, and 183 were drawn at random. It gave no result on 2 more. Our DFT code's whole resistance differed from SIESTA's by a median 1.3%, and by at most 20%. In seven null tests, in which the guest was the host's own atom in a shaken supercell, the resistance came within 1.5% of the clean boundary's, and our margin for a real change is twice that. Without the refined run, what the guests add in the main method moved by a median 0.2% of the clean boundary's resistance, and by at most 3%, in 51 cells of 19 cases. A null test at copper's coherent twin was then 3.6% off, so without that run the margin is 7% at a boundary that reflects under a tenth.", "lab_check": "We found no usable measurement of what a known amount of an impurity adds to a boundary's resistance. On elemental metals' clean boundaries this method missed its lab check, as in earlier studies, since real polycrystals resisted up to several times as much.", "the_dilute_site": {"about": "In r²SCAN, PBEsol and RPBE, on r²SCAN's structures, scaled to each method's lattice, at a fixed length and at 0 K. A negative energy favours the boundary over the guest's lowest such site in the bulk. In 20 tests, twice the area moved such an energy by about 0.04 eV on average (3 to 6% of the mean size), and by 0.2 eV at most. The lab check above isn't of these energies.", "sort": "in place of Ti", "distance_from_the_boundary's_plane_A": 0.32, "segregation_energy_eV": {"r²SCAN": -2.35, "PBEsol": -2.15, "RPBE": -2.1}}, "by_coverage": [{"guests_per_nm2": 1.4, "guests'_spacing_along_their_rows_and_between_those_A": [8.3, 8.6], "doubts": ["Some of these results are doubtful; see the notes after them."], "results": {"r²SCAN": {"specific_resistance_fOhm_m2": 2.02, "conductance_per_fOhm_m2": 0.2713, "perfect_crystal's_ballistic_conductance_per_fOhm_m2": 0.601, "percent_of_channels_reflected": 54.9, "program's_estimate_of_the_k_sum's_error_in_the_conductance_percent": 0.7}, "PBEsol": {"specific_resistance_fOhm_m2": 2.02, "conductance_per_fOhm_m2": 0.2711, "perfect_crystal's_ballistic_conductance_per_fOhm_m2": 0.601, "percent_of_channels_reflected": 54.9, "program's_estimate_of_the_k_sum's_error_in_the_conductance_percent": 0.7}, "LAK": {"specific_resistance_fOhm_m2": 2.0, "conductance_per_fOhm_m2": 0.2737, "perfect_crystal's_ballistic_conductance_per_fOhm_m2": 0.605, "percent_of_channels_reflected": 54.7, "program's_estimate_of_the_k_sum's_error_in_the_conductance_percent": 0.7}}, "clean_boundary's_specific_resistance_fOhm_m2": {"r²SCAN": 1.67, "PBEsol": 1.66, "LAK": 1.66}, "added_resistance_fOhm_m2": {"r²SCAN": 0.35, "PBEsol": 0.37, "LAK": 0.34}, "added_as_percent_of_the_clean": {"r²SCAN": 21, "PBEsol": 22, "LAK": 20}, "agreement": "All 3 methods with a value have it raise the resistance, by 20% to 22%.", "in_r²SCAN": {"guest's_neighbours_within_1.25_times_its_shortest_bonds_A": {"Si": [2.52, 2.56, 2.57, 2.58, 2.67, 2.96], "Ti": [2.68, 2.69, 2.91]}, "widening_over_the_clean_boundary_A": 0.0, "grains'_slide_from_the_start_A": 0.07, "largest_change_in_a_distance_under_3.5_A_from_the_start_A": 0.06, "guest's_Bader_charge_e": -0.27}, "notes_on_the_results": {"doubts": ["In r²SCAN and PBEsol and LAK this cell or the clean one lacks the second, refined self-consistent run, so their difference is less sure."]}}, {"guests_per_nm2": 2.79, "guests'_spacing_along_their_rows_and_between_those_A": [4.8, 7.5], "doubts": ["Some of these results are doubtful; see the notes after them."], "results": {"r²SCAN": {"specific_resistance_fOhm_m2": 2.28, "conductance_per_fOhm_m2": 0.2533, "perfect_crystal's_ballistic_conductance_per_fOhm_m2": 0.601, "percent_of_channels_reflected": 57.8, "program's_estimate_of_the_k_sum's_error_in_the_conductance_percent": 0.7}, "PBEsol": {"specific_resistance_fOhm_m2": 2.29, "conductance_per_fOhm_m2": 0.2526, "perfect_crystal's_ballistic_conductance_per_fOhm_m2": 0.6, "percent_of_channels_reflected": 57.9, "program's_estimate_of_the_k_sum's_error_in_the_conductance_percent": 0.7}, "LAK": {"specific_resistance_fOhm_m2": 2.27, "conductance_per_fOhm_m2": 0.2546, "perfect_crystal's_ballistic_conductance_per_fOhm_m2": 0.604, "percent_of_channels_reflected": 57.9, "program's_estimate_of_the_k_sum's_error_in_the_conductance_percent": 0.7}}, "clean_boundary's_specific_resistance_fOhm_m2": {"r²SCAN": 1.67, "PBEsol": 1.66, "LAK": 1.66}, "added_resistance_fOhm_m2": {"r²SCAN": 0.61, "PBEsol": 0.63, "LAK": 0.61}, "added_as_percent_of_the_clean": {"r²SCAN": 37, "PBEsol": 38, "LAK": 37}, "agreement": "All 3 methods with a value have it raise the resistance, by 37% to 38%.", "in_r²SCAN": {"guest's_neighbours_within_1.25_times_its_shortest_bonds_A": {"Si": [2.51, 2.59, 2.6, 2.65, 2.67, 2.96, 3.02], "Ti": [2.64, 2.69, 2.86]}, "widening_over_the_clean_boundary_A": -0.04, "grains'_slide_from_the_start_A": 0.17, "largest_change_in_a_distance_under_3.5_A_from_the_start_A": 0.42, "guest's_Bader_charge_e": -0.28}, "notes_on_the_results": {"doubts": ["In r²SCAN and PBEsol and LAK this cell or the clean one lacks the second, refined self-consistent run, so their difference is less sure."]}}], "the_boundary": {"about": "In r²SCAN, for the clean boundary in the periodic bicrystal. A bond joins unlike atoms within 3.47 Å. An atom is disturbed if its neighbours lie, as a root mean square, over a tenth of the shortest bond from their places in either grain.", "lattice_constants_A": [4.779, 8.228, 8.521], "energy_J_m2": 1.369, "excess_volume_A3_per_A2": 0.21, "repeat's_area_A2": 35.8, "the_boundary's_plane_is": "no mirror or glide plane", "disturbed_atoms_per_nm2": 33.5, "net_bonds_missing_per_nm2": 5.6, "shortest_distances_A": {"bicrystal": {"Si–Si": 2.27, "Si–Ti": 2.44, "Ti–Ti": 3.12}, "bulk": {"Si–Si": 2.52, "Si–Ti": 2.55, "Ti–Ti": 3.19}}}, "structure_at_2.79_guests_per_nm2": {"guest's_place_among_the_atoms_between_counted_from_0": 25, "repeat_in_the_plane_A": [[4.7576, 0.0, 0.0], [-1.1574, 7.5218, 0.0]], "lower_crystal": {"fills_the_heights_below_A": 4.01, "vectors_A": [[-4.7576, 0.0, 0.0], [1.1574, -7.5218, 0.0], [-2.3574, 3.4055, 2.3408]], "atoms_A": [["Ti", 4.764, 3.468, 8.984], ["Ti", 5.943, 2.972, 6.058], ["Si", 8.278, 1.922, 2.752], ["Si", 5.966, 3.029, 3.513], ["Si", 8.344, 1.822, 5.268], ["Si", 3.542, 4.121, 6.848]]}, "atoms_between_A": [["Ti", 3.564, 4.179, 4.304], ["Si", 1.142, 0.71, 4.507], ["Si", 1.163, 5.33, 5.093], ["Si", 3.582, 1.82, 5.25], ["Si", 3.612, 6.433, 5.853], ["Ti", 1.186, 2.974, 6.051], ["Ti", 2.37, 0.06, 6.643], ["Si", 3.541, 4.128, 6.851], ["Si", -0.034, 1.195, 7.406], ["Si", 1.239, 5.226, 7.615], ["Si", 2.414, 2.3, 8.172], ["Ti", 3.599, 6.367, 8.409], ["Ti", 0.009, 3.475, 8.986], ["Si", 2.336, -0.014, 9.203], ["Si", 2.374, 4.629, 9.802], ["Si", -0.005, 1.094, 9.882], ["Si", 0.059, 5.712, 10.594], ["Ti", 2.374, 2.275, 10.699], ["Ti", 2.429, 6.806, 11.409], ["Si", 0.032, 3.423, 11.528], ["Si", 1.16, 0.347, 11.923], ["Si", 2.33, 4.368, 12.428], ["Si", 3.746, 1.561, 12.598], ["Ti", 1.219, 2.422, 13.717], ["Si", 1.266, 7.088, 13.781], ["Si", 3.6, 5.968, 13.878], ["Si", 0.972, 4.796, 14.79], ["Si", 3.584, 1.533, 14.863], ["Si", 0.916, 0.358, 15.462], ["Ti", 3.409, 3.9, 15.513], ["Ti", 2.316, 6.685, 16.129], ["Si", 1.115, 2.652, 16.358], ["Si", -0.061, 5.551, 16.987], ["Si", 3.404, 1.518, 17.275], ["Si", 2.247, 4.457, 17.727], ["Ti", 1.07, 0.42, 17.951], ["Ti", -0.1, 3.324, 18.517], ["Si", 2.329, 6.764, 18.723], ["Si", 2.266, 2.181, 19.362], ["Si", -0.145, 5.675, 19.501], ["Si", -0.161, 1.067, 20.083], ["Ti", 2.263, 4.537, 20.278], ["Ti", 1.088, 7.438, 20.863], ["Si", -0.088, 3.382, 21.068], ["Si", 3.489, 6.287, 21.664], ["Si", 2.225, 2.27, 21.849], ["Si", 1.045, 5.181, 22.415], ["Ti", -0.132, 1.124, 22.619], ["Ti", 3.447, 4.034, 23.205], ["Si", 1.111, 7.497, 23.411], ["Si", 1.085, 2.886, 24.002], ["Si", 3.422, 6.391, 24.173]], "upper_crystal": {"fills_the_heights_above_A": 24.464, "vectors_A": [[4.7576, 0.0, 0.0], [-1.1574, 7.5218, 0.0], [2.3574, -3.4055, 2.3408]], "atoms_A": [["Ti", -1.312, 4.033, 23.206], ["Ti", -2.49, 4.529, 20.28], ["Si", -4.825, 5.579, 16.973], ["Si", -2.513, 4.472, 17.734], ["Si", -4.892, 5.679, 19.49], ["Si", -0.089, 3.38, 21.07]]}}, "run_times": ["r²SCAN relaxation between two leads, in our DFT code (88 atoms): 13 s on one H200.", "r²SCAN relaxation of a bicrystal and its third vector, in our DFT code, 2 runs (144 atoms): 223 to 225 s each on 32 vCPUs (AMD EPYC 9755).", "r²SCAN relaxation between two leads, in our DFT code (176 atoms): 17 s on one H100.", "r²SCAN transmission in our DFT code, 3 runs (128 to 256 atoms): 1,579 to 5,405 s each on 32 vCPUs (AMD EPYC 9755).", "PBEsol transmission in our DFT code, 3 runs (128 to 256 atoms): 1,310 to 5,050 s each on 32 vCPUs (AMD EPYC 9755).", "LAK transmission in our DFT code, 3 runs (128 to 256 atoms): 2,389 to 7,105 s each on 32 vCPUs (AMD EPYC 9755, Intel Xeon).", "r²SCAN relaxation of a bicrystal and its third vector, in our DFT code, 2 runs (72 atoms): 75 to 144 s each on 16 vCPUs (Intel Xeon, Intel Xeon 6975P-C).", "r²SCAN relaxation between two leads, in our DFT code (88 atoms): 169 s on 32 vCPUs (AMD EPYC 9755)."]}